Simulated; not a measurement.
{"material": "amorphous Al₈₀B₂₀ oxynitride with 13% N", "family": "silicate glasses and oxynitrides", "design": {"base": "Al", "second": "B", "second_percent": 20, "third": null, "third_percent": 0, "fourth": null, "fourth_percent": 0, "nitrogen": 13}, "nominal_atomic_percent": {"Al": 33.22, "B": 8.3, "N": 7.6, "O": 50.88}, "method": "One cell of this glass, which learned potentials quenched from the melt and DFT then relaxed. One cell's values scatter about the glass's. Springs kept the hot anions from pairing. So fast a quench leaves more disorder than a real glass has, and the composition may really crystallise or unmix. VASP then calculated the cells in r²SCAN+rVV10 at one k-point, without spin. A cell counts as relaxed if no force is over 0.15 eV/Å. A learned potential proposes how the ions follow a strain or a field, and directions in which it slides are pinned. That can leave one cell's modulus a fifth too high. The moduli are Voigt's averages, an upper bound. Neighbours are counted within 1.32 times the cation's usual distance to its three nearest anions, and their means are over the cations. The mean bond length averages each kind of bond's median. The formation energy is from the elements' crystals and molecules, whose runs had their own cutoff and k-meshes, with no correction. The electrons' responses are plain r²SCAN's. The spectrum is of independent electrons on a finer mesh, with the empty bands raised by HSE06's shift. Tauc's line is fitted where α is 30,000 to 200,000 per cm, and no gap is given where it ends well below the cells' lowest transitions. The index is at 633 nm, from ε∞ in a finite field, with that spectrum's dispersion.", "check_against_measurements": {"summary": "Against measurements on dense films and bulk glasses of oxides and oxynitrides, this method's mean error, and its root-mean-square error in a change, were: density 1% low and 5% (45 cases); Young's modulus 18% low and 21% (29 cases); index 1% high and 3% (34 cases); dielectric constant κ 3% low and 37% (76 cases); Tauc gap 13% low and 23% (31 cases, and 1 with no value). Over amorphous materials of all sorts, they were 1% high and 2% for 50 bond lengths, and 1% high and 13% for 53 coordination numbers. No formation energy or thermal conductivity was compared.", "properties": {"density": {"bar": "met", "least_change_taken_as_resolved": "12%"}, "Young's modulus": {"bar": "missed, with an error in a change of 21% (23% among films), against a bar of 11% and 64% for predicting no change", "least_change_taken_as_resolved": "26%"}, "refractive index": {"bar": "missed, with an error in a change of 4.1% among films, against a bar of 3.5% and 19% for predicting no change", "least_change_taken_as_resolved": "7%"}, "dielectric constant κ": {"bar": "missed, with an error in a change of 37% (45% among films), against a bar of 15% and 90% for predicting no change", "least_change_taken_as_resolved": "57%"}, "Tauc gap": {"bar": "missed, with an error in a change of 23%, against a bar of 9% and 39% for predicting no change", "least_change_taken_as_resolved": "26%"}, "mean bond length": {"bar": "missed, with an error in a change of 2.7% among films, against a bar of 2% and 22% for predicting no change", "least_change_taken_as_resolved": "4%"}, "mean coordination number": {"bar": "missed, with an error in a change of 13% (15% among films), against a bar of 10% and 69% for predicting no change", "least_change_taken_as_resolved": "17%"}}}, "atoms_in_the_cell": {"Al": 34, "B": 8, "N": 8, "O": 51}, "density_g_per_cm3": 2.901, "youngs_modulus_gpa": 154.312, "mean_coordination": 4.143, "mean_bond_length_angstrom": 1.753, "formation_energy_ev_per_atom": -2.8, "static_dielectric_constant": 7.132, "refractive_index": 1.699, "tauc_gap_ev": 5.206, "bulk_modulus_gpa": 118.748, "shear_modulus_gpa": 60.118, "electronic_dielectric_constant": 2.837, "hse06_gap_between_levels_at_gamma_ev": 4.144, "failures": [], "structure_from_the_learned_potential": {"cubic_cell_side_angstrom": 10.348, "positions_angstrom": {"Al": [[9.247, 4.267, 8.303], [3.966, 1.707, 5.958], [1.673, 5.781, 7.932], [7.365, 8.968, 7.796], [3.815, 2.947, 1.77], [9.252, 6.779, 3.138], [9.906, 8.669, 5.469], [0.475, 1.499, 9.246], [9.227, 7.212, 8.07], [5.859, 3.878, 7.661], [3.973, 8.343, 0.921], [4.869, 10.299, 3.433], [1.956, 3.47, 4.143], [0.257, 5.667, 5.714], [4.994, 8.014, 5.841], [4.521, 0.834, 0.26], [8.611, 9.663, 2.743], [4.774, 5.199, 3.824], [0.543, 2.106, 1.995], [6.137, 2.65, 4.197], [0.365, 0.673, 4.759], [3.143, 2.782, 8.641], [6.169, 7.909, 3.135], [2.899, 6.56, 4.839], [1.833, 0.087, 7.112], [8.715, 7.579, 0.21], [5.841, 6.951, 8.812], [1.348, 8.481, 9.671], [4.099, 9.548, 8.279], [2.25, 5.238, 10.338], [7.369, 5.278, 2.2], [5.146, 5.595, 0.94], [9.34, 3.52, 3.848], [7.427, 3.219, 10.338]], "B": [[9.656, 2.227, 6.706], [6.542, 1.167, 8.616], [2.598, 9.295, 4.894], [7.753, 3.668, 6.208], [7.413, 1.556, 2.251], [10.183, 3.929, 0.666], [9.854, 10.107, 0.674], [1.562, 7.649, 2.296]], "N": [[5.772, 6.166, 2.62], [0.358, 10.17, 9.914], [5.445, 8.368, 7.604], [10.154, 5.622, 7.546], [8.849, 8.491, 6.875], [8.878, 2.986, 5.742], [1.306, 9.602, 5.479], [7.595, 7.457, 9.085]], "O": [[4.609, 1.219, 1.977], [4.774, 6.331, 5.211], [2.381, 7.249, 3.284], [9.953, 0.545, 1.833], [0.677, 5.014, 0.612], [8.785, 9.213, 0.94], [5.218, 1.301, 4.742], [4.905, 7.092, 0.047], [8.501, 6.354, 1.432], [7.142, 0.328, 2.769], [5.064, 8.927, 2.144], [0.47, 4.427, 4.509], [2.225, 6.723, 9.314], [0.226, 2.075, 3.773], [3.627, 4.739, 1.028], [3.169, 10.058, 3.943], [3.754, 2.396, 10.291], [5.361, 0.636, 9.043], [2.31, 4.311, 8.755], [6.675, 2.587, 8.834], [3.267, 8.228, 5.505], [5.398, 5.285, 8.525], [2.2, 8.114, 1.095], [5.036, 3.555, 3.161], [10.169, 7.554, 9.553], [2.501, 2.329, 5.331], [3.66, 0.252, 6.87], [0.545, 2.62, 0.234], [6.515, 4.443, 0.829], [9.708, 3.52, 1.976], [7.929, 8.056, 3.206], [3.818, 9.645, 10.131], [0.215, 7.659, 2.302], [3.066, 4.897, 4.099], [0.065, 1.148, 6.433], [8.404, 5.133, 3.629], [1.945, 1.535, 8.274], [9.732, 2.561, 8.078], [10.015, 7.022, 4.785], [2.197, 2.773, 2.456], [5.706, 8.913, 4.525], [7.453, 0.404, 8.038], [7.599, 2.591, 3.21], [7.436, 1.785, 0.927], [6.443, 3.62, 5.687], [4.404, 2.859, 7.343], [2.261, 9.091, 8.225], [7.681, 4.36, 7.412], [1.941, 6.044, 6.226], [9.423, 9.911, 4.278], [8.955, 4.065, 10.033]]}}, "structure_relaxed_by_dft": {"cubic_cell_side_angstrom": 10.341, "positions_angstrom": {"Al": [[9.242, 4.274, 8.297], [3.96, 1.7, 5.952], [1.679, 5.779, 7.929], [7.36, 8.955, 7.793], [3.814, 2.94, 1.772], [9.244, 6.782, 3.138], [9.899, 8.67, 5.464], [0.47, 1.509, 9.236], [9.221, 7.206, 8.071], [5.849, 3.878, 7.639], [3.974, 8.332, 0.919], [4.865, 10.292, 3.424], [1.952, 3.463, 4.138], [0.257, 5.673, 5.706], [4.996, 8.007, 5.841], [4.5, 0.827, 0.261], [8.608, 9.66, 2.743], [4.782, 5.184, 3.828], [0.538, 2.112, 1.991], [6.132, 2.64, 4.19], [0.374, 0.679, 4.751], [3.141, 2.779, 8.633], [6.166, 7.902, 3.135], [2.911, 6.547, 4.842], [1.827, 0.086, 7.106], [8.708, 7.57, 0.214], [5.831, 6.943, 8.805], [1.359, 8.47, 9.666], [4.095, 9.543, 8.27], [2.256, 5.235, 10.335], [7.371, 5.266, 2.203], [5.144, 5.583, 0.939], [9.331, 3.524, 3.844], [7.415, 3.22, 10.317]], "B": [[9.645, 2.224, 6.701], [6.53, 1.167, 8.605], [2.598, 9.283, 4.886], [7.75, 3.673, 6.203], [7.414, 1.557, 2.239], [10.168, 3.943, 0.663], [9.854, 10.103, 0.673], [1.561, 7.647, 2.305]], "N": [[5.772, 6.157, 2.618], [0.373, 10.172, 9.916], [5.446, 8.365, 7.604], [10.155, 5.627, 7.539], [8.85, 8.484, 6.876], [8.871, 2.984, 5.738], [1.31, 9.596, 5.47], [7.59, 7.441, 9.08]], "O": [[4.599, 1.213, 1.976], [4.788, 6.323, 5.209], [2.374, 7.23, 3.294], [9.949, 0.547, 1.838], [0.679, 5.023, 0.608], [8.782, 9.205, 0.939], [5.21, 1.293, 4.738], [4.908, 7.083, 0.052], [8.502, 6.347, 1.438], [7.134, 0.33, 2.762], [5.066, 8.917, 2.139], [0.474, 4.426, 4.51], [2.233, 6.721, 9.31], [0.222, 2.084, 3.773], [3.623, 4.731, 1.033], [3.168, 10.038, 3.924], [3.744, 2.394, 10.282], [5.353, 0.628, 9.045], [2.307, 4.308, 8.749], [6.661, 2.589, 8.813], [3.271, 8.215, 5.503], [5.387, 5.277, 8.517], [2.202, 8.108, 1.105], [5.033, 3.545, 3.148], [10.163, 7.558, 9.55], [2.487, 2.309, 5.321], [3.657, 0.249, 6.862], [0.533, 2.625, 0.234], [6.514, 4.436, 0.83], [9.698, 3.531, 1.982], [7.923, 8.053, 3.21], [3.801, 9.631, 10.122], [0.212, 7.679, 2.316], [3.075, 4.877, 4.115], [0.06, 1.137, 6.431], [8.399, 5.135, 3.642], [1.939, 1.538, 8.26], [9.729, 2.568, 8.074], [10.003, 7.025, 4.783], [2.193, 2.771, 2.453], [5.702, 8.911, 4.524], [7.442, 0.401, 8.024], [7.596, 2.594, 3.206], [7.442, 1.787, 0.913], [6.434, 3.617, 5.679], [4.397, 2.85, 7.331], [2.254, 9.082, 8.215], [7.678, 4.368, 7.406], [1.942, 6.044, 6.226], [9.421, 9.912, 4.272], [8.941, 4.074, 10.023]]}}, "run_times": ["melt and quench on the learned potential PET-MAD-S 1.6 (with VASP's single points, to correct its pressure), 6 runs (99 to 101 atoms): 6,334 to 6,759 s each on 4 vCPUs (AMD EPYC).", "r²SCAN+rVV10 relaxation in VASP, 6 runs (99 to 101 atoms): 182 to 498 s each on 16 vCPUs (AMD EPYC, Intel Xeon).", "r²SCAN response to a field in VASP, 4 runs (99 to 101 atoms): 392 to 1,128 s each on 16 vCPUs (AMD EPYC, Intel Xeon).", "r²SCAN+rVV10 force constants in VASP, 4 runs (99 to 101 atoms): 456 to 737 s each on 16 vCPUs (AMD EPYC).", "r²SCAN+rVV10 elastic constants in VASP, 6 runs (99 to 101 atoms): 536 to 872 s each on 16 vCPUs (AMD EPYC, Intel Xeon).", "HSE06 levels in VASP, 4 runs (99 to 101 atoms): 112 to 227 s each on 16 vCPUs (AMD EPYC).", "r²SCAN optical spectrum in VASP, 4 runs (99 to 101 atoms): 322 to 977 s each on 16 vCPUs (AMD EPYC, Intel Xeon)."]}